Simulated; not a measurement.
{"material": "amorphous SiO₂/largely crystalline HfO₂ with an oxide layer of 50% La and 50% Zr", "family": "dipole layers between amorphous silica and largely crystalline hafnia", "design": {"dopant": "Zr", "codopant": "La", "share": 50}, "added_cations_1e14_per_cm2": {"La": 3.63, "Zr": 3.63}, "method": "Learned potentials made this structure. NEP89 quenched the two films, and PET-MAD relaxed them, and then, with every mass set to 25 u, melted the middle of the stack at 5000 K, held it at 3200 K for 4.5 ps, cooled it to 1400 K in 9 ps and then to 100 K, and relaxed it. r²SCAN at 500 eV (PAW, Γ point, dipole correction) then relaxed it for up to 12 steps, towards 0.12 eV/Å. Atoms tagged 0 stayed where the potentials put them, and those tagged 2 moved as one body. The undoped stacks' and crystalline oxides' values were calculated beforehand in the DFT code, with the same PAW files. A threshold shift is the vacuum step of a blank, which is the same stack with a layer of HfO₂, less this stack's.", "check_against_measurements": "This method missed its check: for six elements, differences between mean shifts were 0.32 V off, where 0.25 was allowed and predicting no change gives 0.44. That supports a large change's direction, and not its size. The other quantities are unchecked. No measured shift was compared for Zr.", "limits": "There is no silicon channel, gate metal or fixed charge, and the layer was put at the interface by hand. The potentials have no explicit long-range electrostatics. PET-MAD's energies favour large dipoles more than r²SCAN's do, so it probably exaggerates differences between layers. The slab's free faces can set its gap. The melt's height is fixed by an assumed volume for each oxide, which the added thickness mostly repeats.", "note": "This is one small glass. Its step scatters from glass to glass by 0.6 to 1.2 V, depending on the layer, so only the mean of many is a prediction. A state's shares are as the DFT code divides it among the atoms, and another division would give other shares.", "zero_of_the_shifts": "The blank only adds HfO₂ to HfO₂, which should shift nothing, yet its vacuum step lies 0.26 ± 0.05 V from that of the stack with no layer, for an unknown cause. So the zero of these shifts is unsure by about that much, and those from the blank were mostly more negative than the measured ones.", "threshold_shift_of_all_cells_V": {"mean": -0.437, "standard_error": 0.067, "cells": 128, "mean_from_the_stack_with_no_layer": -0.173}, "r2SCAN": {"vacuum_step_hafnia_less_silica_eV": -1.738, "slab_gap_eV": 3.648, "highest_filled_state_shares": {"Si": 0.03, "O": 0.96, "Hf": 0.0, "La": 0.0, "Zr": 0.01}, "lowest_empty_state_shares": {"Si": 0.01, "O": 0.38, "Hf": 0.12, "La": 0.24, "Zr": 0.25}, "threshold_shift_V": -0.236, "largest_force_left_eV_per_angstrom": 0.056, "dopants": {"La": {"effective_coordination_number": 6.26, "oxygen_bond_angstrom": 2.484, "share_of_its_oxygens_on_Si": 0.32, "share_of_its_oxygens_on_Hf": 0.59}, "Zr": {"effective_coordination_number": 5.02, "oxygen_bond_angstrom": 2.061, "share_of_its_oxygens_on_Si": 0.5, "share_of_its_oxygens_on_Hf": 0.4}}, "Si_O_Si_bridges": 42, "oxygens_on_one_Si": 12, "O_O_bonds": 0}, "structure_from_the_learned_potentials": {"cell_angstrom": [10.5, 10.5, 30.0], "elements": "Si Si O O O Si O Si Si O O Si O O Si O O O O O O Si O O Si Si Si Si O O O Si O O O O Si O Si O O O O O Si O O O Si O O Si O Si O O Si O O O Si O Si O O O O O Si O Si O O O O Hf O Hf O Hf O O Hf O Hf Hf O O Hf O O O Hf O Hf O Hf O O O Hf O Hf O Hf Hf O Hf O O O O O O O O O O O O Hf O O O O Hf Hf O O Hf O O O Hf Hf Hf O Hf O O Hf O O O La Zr La Zr O O O O La O Zr O O O O Zr La O O O O O", "tags": "0110110001000111101101101011110110011101111111001001001110100000110001002121111122221222211212122111112211122121112121212212121212222122211122111111111111111111111111", "positions_angstrom": [[5.265, 9.789, 6.51], [7.497, 5.82, 9.539], [10.144, 6.207, 13.559], [4.364, 3.748, 6.915], [0.647, 5.222, 11.386], [0.651, 3.762, 15.045], [2.082, 4.79, 7.566], [4.171, 7.804, 8.524], [0.012, 1.104, 7.237], [4.08, 7.873, 10.1], [4.382, 6.175, 8.243], [0.307, 8.926, 6.246], [2.952, 1.602, 7.72], [9.561, 3.717, 14.694], [9.101, 9.161, 11.47], [1.726, 8.311, 17.056], [5.377, 6.928, 12.413], [5.263, 8.869, 7.888], [8.535, 5.254, 10.702], [10.261, 0.1, 14.587], [6.665, 4.502, 9.036], [2.811, 8.126, 13.442], [1.795, 2.927, 9.456], [0.81, 10.486, 6.349], [0.591, 9.952, 13.389], [8.231, 9.89, 6.482], [1.014, 5.589, 12.919], [5.42, 7.727, 11.009], [6.782, 4.376, 13.837], [1.469, 0.584, 12.587], [0.596, 0.721, 8.735], [8.567, 1.826, 11.255], [1.232, 2.509, 15.889], [3.448, 6.298, 5.874], [4.139, 8.991, 5.584], [5.781, 9.208, 11.536], [2.817, 0.112, 11.804], [7.622, 2.17, 9.982], [2.056, 1.378, 9.053], [1.659, 9.006, 14.263], [9.239, 8.338, 10.076], [2.984, 9.022, 12.094], [6.513, 6.963, 10.075], [8.986, 0.284, 11.207], [9.965, 4.446, 10.603], [5.37, 2.435, 13.97], [1.498, 8.148, 5.454], [10.365, 4.466, 9.042], [4.649, 0.9, 14.062], [6.758, 9.815, 5.824], [2.825, 8.132, 7.665], [6.333, 3.13, 9.836], [8.307, 6.558, 8.335], [2.994, 7.885, 6.057], [0.912, 5.065, 16.042], [2.778, 0.535, 10.241], [6.442, 3.106, 12.851], [8.932, 0.849, 6.874], [8.048, 8.602, 12.524], [9.318, 9.075, 5.556], [3.603, 5.219, 7.135], [0.397, 2.699, 7.127], [4.455, 2.186, 7.522], [5.073, 0.924, 6.685], [5.817, 3.444, 11.387], [9.763, 2.936, 11.207], [5.297, 2.321, 8.921], [10.45, 8.149, 7.664], [1.056, 3.74, 8.235], [2.217, 6.661, 13.084], [9.045, 8.014, 8.493], [8.076, 9.159, 7.915], [2.088, 5.664, 24.486], [2.09, 7.133, 20.721], [9.084, 5.664, 24.482], [9.01, 8.601, 19.262], [7.294, 7.356, 18.887], [3.722, 5.869, 20.371], [0.381, 9.991, 18.797], [7.394, 0.758, 20.406], [9.077, 2.854, 24.542], [2.083, 0.413, 24.492], [0.335, 1.705, 24.12], [0.339, 0.452, 22.536], [7.361, 7.169, 16.732], [9.091, 9.542, 23.022], [9.089, 0.415, 24.494], [0.334, 3.178, 22.734], [3.836, 6.953, 24.118], [3.575, 4.608, 15.815], [5.549, 7.017, 20.673], [5.586, 8.103, 24.545], [7.324, 5.956, 20.492], [5.582, 0.413, 24.478], [2.018, 8.46, 19.154], [7.344, 0.446, 22.536], [2.087, 4.291, 23.015], [9.119, 4.549, 20.922], [2.015, 4.603, 20.805], [9.152, 1.872, 20.708], [5.785, 3.45, 19.091], [5.604, 9.813, 20.9], [9.081, 4.289, 23.016], [7.322, 5.7, 22.536], [0.377, 5.915, 20.466], [3.803, 0.64, 20.44], [0.227, 7.499, 19.114], [5.579, 4.293, 23.019], [2.088, 2.855, 24.543], [9.008, 7.104, 20.707], [2.086, 8.105, 24.544], [7.4, 4.649, 18.925], [2.3, 1.803, 19.943], [7.483, 2.105, 18.798], [7.34, 8.424, 22.733], [5.898, 10.386, 14.384], [5.581, 5.661, 24.497], [9.044, 9.886, 20.83], [3.824, 0.444, 22.531], [5.733, 8.451, 17.081], [5.587, 9.535, 23.015], [5.579, 2.854, 24.543], [2.125, 9.837, 20.788], [3.837, 8.42, 22.725], [7.255, 9.924, 18.868], [3.831, 1.704, 24.112], [9.065, 3.329, 19.263], [3.833, 3.168, 22.717], [5.645, 4.504, 20.901], [7.335, 6.953, 24.12], [0.339, 8.424, 22.723], [0.34, 5.701, 22.531], [7.329, 3.174, 22.723], [0.454, 0.878, 20.246], [0.339, 6.957, 24.114], [2.088, 9.541, 23.017], [3.84, 5.697, 22.534], [5.598, 8.526, 19.303], [10.288, 4.952, 18.665], [5.454, 1.814, 20.253], [7.332, 1.707, 24.114], [9.091, 8.103, 24.546], [5.41, 2.692, 17.138], [9.139, 8.155, 17.211], [1.986, 3.703, 17.998], [0.203, 6.551, 17.201], [3.707, 6.859, 16.542], [6.246, 8.51, 13.399], [1.421, 4.197, 13.667], [4.116, 4.552, 18.832], [4.09, 10.12, 18.69], [0.02, 8.988, 12.243], [1.185, 0.151, 16.286], [3.874, 7.522, 18.92], [5.321, 4.001, 15.63], [2.017, 6.018, 18.17], [7.69, 2.12, 12.616], [5.98, 5.638, 16.528], [4.084, 8.079, 14.434], [8.56, 5.432, 14.398], [5.656, 0.3, 16.887], [4.038, 0.84, 12.582], [0.115, 2.21, 18.639], [7.331, 7.258, 14.736], [8.84, 5.767, 16.344], [3.756, 0.815, 15.406]]}, "structure_after_r2SCAN": {"cell_angstrom": [10.5, 10.5, 30.0], "elements": "Si Si O O O Si O Si Si O O Si O O Si O O O O O O Si O O Si Si Si Si O O O Si O O O O Si O Si O O O O O Si O O O Si O O Si O Si O O Si O O O Si O Si O O O O O Si O Si O O O O Hf O Hf O Hf O O Hf O Hf Hf O O Hf O O O Hf O Hf O Hf O O O Hf O Hf O Hf Hf O Hf O O O O O O O O O O O O Hf O O O O Hf Hf O O Hf O O O Hf Hf Hf O Hf O O Hf O O O La Zr La Zr O O O O La O Zr O O O O Zr La O O O O O", "tags": "0110110001000111101101101011110110011101111111001001001110100000110001002121111122221222211212122111112211122121112121212212121212222122211122111111111111111111111111", "positions_angstrom": [[5.265, 9.789, 6.51], [7.5, 5.816, 9.536], [10.178, 6.389, 13.468], [4.364, 3.748, 6.915], [0.675, 5.323, 11.334], [0.699, 4.043, 15.054], [2.082, 4.79, 7.566], [4.171, 7.804, 8.524], [0.012, 1.104, 7.237], [4.102, 7.885, 10.104], [4.382, 6.175, 8.243], [0.307, 8.926, 6.246], [2.952, 1.602, 7.72], [9.598, 3.99, 14.744], [9.15, 9.248, 11.432], [1.898, 8.668, 17.029], [5.431, 7.052, 12.44], [5.263, 8.869, 7.888], [8.546, 5.279, 10.703], [10.276, 0.221, 14.529], [6.665, 4.502, 9.036], [2.846, 8.258, 13.415], [1.796, 2.928, 9.453], [0.81, 10.486, 6.349], [0.616, 10.055, 13.348], [8.231, 9.89, 6.482], [1.049, 5.748, 12.848], [5.459, 7.78, 10.995], [6.874, 4.541, 13.765], [1.515, 0.696, 12.584], [0.596, 0.721, 8.735], [8.604, 1.905, 11.26], [1.289, 2.799, 15.899], [3.448, 6.298, 5.874], [4.139, 8.991, 5.584], [5.845, 9.282, 11.452], [2.861, 0.233, 11.802], [7.651, 2.22, 9.988], [2.056, 1.378, 9.053], [1.675, 9.11, 14.229], [9.25, 8.378, 10.068], [3.064, 9.155, 12.085], [6.526, 6.955, 10.092], [9.04, 0.372, 11.185], [9.991, 4.501, 10.602], [5.422, 2.613, 13.966], [1.498, 8.148, 5.454], [10.365, 4.466, 9.042], [4.68, 1.091, 14.035], [6.758, 9.815, 5.824], [2.825, 8.132, 7.665], [6.334, 3.137, 9.83], [8.307, 6.558, 8.335], [2.994, 7.885, 6.057], [1.014, 5.369, 15.997], [2.816, 0.576, 10.23], [6.502, 3.24, 12.834], [8.932, 0.849, 6.874], [8.102, 8.734, 12.514], [9.318, 9.075, 5.556], [3.603, 5.219, 7.135], [0.397, 2.699, 7.127], [4.455, 2.186, 7.522], [5.073, 0.924, 6.685], [5.833, 3.494, 11.376], [9.806, 3.005, 11.232], [5.297, 2.321, 8.921], [10.45, 8.149, 7.664], [1.056, 3.74, 8.235], [2.264, 6.806, 12.998], [9.045, 8.014, 8.493], [8.076, 9.159, 7.915], [2.25, 6.08, 24.438], [2.248, 7.524, 20.66], [9.246, 6.08, 24.434], [9.178, 8.984, 19.203], [7.449, 7.737, 18.856], [3.888, 6.254, 20.329], [0.53, 10.376, 18.742], [7.543, 1.153, 20.347], [9.239, 3.27, 24.494], [2.244, 0.829, 24.444], [0.497, 2.121, 24.072], [0.501, 0.868, 22.488], [7.505, 7.445, 16.717], [9.252, 9.959, 22.974], [9.25, 0.831, 24.445], [0.496, 3.594, 22.685], [3.998, 7.369, 24.07], [3.684, 4.9, 15.785], [5.713, 7.416, 20.65], [5.747, 8.519, 24.497], [7.488, 6.347, 20.445], [5.743, 0.829, 24.43], [2.181, 8.857, 19.111], [7.505, 0.862, 22.488], [2.248, 4.707, 22.966], [9.272, 4.955, 20.88], [2.18, 5.003, 20.764], [9.294, 2.276, 20.686], [5.944, 3.843, 19.021], [5.767, 10.212, 20.852], [9.243, 4.705, 22.968], [7.484, 6.116, 22.488], [0.538, 6.308, 20.414], [3.961, 1.036, 20.393], [0.396, 7.878, 19.056], [5.741, 4.709, 22.97], [2.25, 3.272, 24.494], [9.171, 7.512, 20.658], [2.248, 8.522, 24.496], [7.555, 5.052, 18.868], [2.464, 2.198, 19.9], [7.642, 2.504, 18.762], [7.502, 8.84, 22.685], [5.916, 10.564, 14.344], [5.743, 6.077, 24.448], [9.21, 10.288, 20.765], [3.986, 0.86, 22.482], [5.875, 8.758, 17.049], [5.748, 9.951, 22.967], [5.74, 3.27, 24.494], [2.279, 10.236, 20.745], [3.999, 8.836, 22.677], [7.404, 10.312, 18.807], [3.993, 2.12, 24.064], [9.217, 3.719, 19.231], [3.995, 3.584, 22.669], [5.816, 4.895, 20.842], [7.497, 7.369, 24.072], [0.501, 8.84, 22.675], [0.502, 6.117, 22.483], [7.49, 3.59, 22.675], [0.598, 1.269, 20.201], [0.5, 7.373, 24.066], [2.249, 9.958, 22.968], [4.002, 6.113, 22.486], [5.753, 8.9, 19.27], [10.436, 5.335, 18.63], [5.602, 2.213, 20.194], [7.493, 2.123, 24.066], [9.253, 8.519, 24.497], [5.495, 2.992, 17.113], [9.283, 8.484, 17.157], [2.14, 4.045, 17.957], [0.347, 6.892, 17.148], [3.872, 7.143, 16.547], [6.282, 8.684, 13.35], [1.447, 4.384, 13.643], [4.277, 4.957, 18.78], [4.235, 10.485, 18.653], [0.079, 9.09, 12.187], [1.259, 0.415, 16.192], [4.028, 7.888, 18.896], [5.412, 4.269, 15.567], [2.158, 6.362, 18.099], [7.726, 2.214, 12.621], [6.144, 5.868, 16.485], [4.121, 8.243, 14.401], [8.6, 5.692, 14.357], [5.778, 0.608, 16.83], [4.074, 1.005, 12.557], [0.268, 2.599, 18.639], [7.376, 7.498, 14.726], [8.986, 6.104, 16.289], [3.789, 1.027, 15.379]]}, "run_times": ["melt and quench of 2 cells with the learned potential PET-MAD, 64 runs (166 atoms): 2,901 to 5,282 s each on 4 vCPUs (AMD EPYC, Intel Xeon).", "r²SCAN relaxation, 128 runs (166 atoms): 140 to 1,942 s each on 16 vCPUs (AMD EPYC, Intel Xeon).", "HSE06 single point, 4 runs (166 atoms): 425 to 568 s each on 16 vCPUs (AMD EPYC)."]}